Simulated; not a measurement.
{"material": "amorphous Sb₃₁Ge₂₂Se₄₇", "family": "selector and phase-change alloys", "design": {"base": "Se", "second": "Ge", "second_percent": 22, "third": "Sb", "third_percent": 31, "fourth": null, "fourth_percent": 0}, "nominal_atomic_percent": {"Ge": 22.0, "Sb": 31.0, "Se": 47.0}, "method": "One cell of this glass, which learned potentials quenched from the melt and DFT then relaxed. One cell's values scatter about the glass's. The melts were cooled under a load, which was chosen to bring six trial glasses near their measured densities. So fast a quench leaves more disorder than a real glass has, and the composition may really crystallise or unmix. VASP then calculated the cells in r²SCAN+rVV10 at one k-point, without spin. A cell counts as relaxed if no force is over 0.15 eV/Å. A learned potential proposes how the ions follow a strain or a field, and directions in which it slides are pinned. That can leave one cell's modulus a fifth too high. The moduli are Voigt's averages, an upper bound. Neighbours are counted within 0.4 Å of the sum of their covalent radii but not across four-membered rings, and their means are over the atoms. The mean bond length averages each kind of bond's median. The formation energy is from the elements' crystals and molecules, whose runs had their own cutoff and k-meshes, with no correction. The electrons' responses are plain r²SCAN's. The spectrum is of independent electrons on a finer mesh, with the empty bands raised by HSE06's shift. Tauc's line is fitted where α is 100,000 to 400,000 per cm. The index is at 1550 nm, from that spectrum alone. The index leaves out the defects' absorption, below the Tauc gap or under 0.25 eV in r²SCAN. A nearly gapless cell's index can be a fifth from the others'.", "check_against_measurements": {"summary": "Against measurements on chalcogenide films and glasses, this method's mean error, and its root-mean-square error in a change, were: density 3% low and 4% (32 cases, and 1 with no value); Young's modulus 14% low and 20% (32 cases); index 7% high and 11% (18 cases); dielectric constant κ 4% high and 24% (8 cases, and 2 with no value); Tauc gap 22% low and 29% (27 cases). Over amorphous materials of all sorts, they were 1% high and 2% for 50 bond lengths, and 1% high and 13% for 53 coordination numbers. Between like materials the Tauc gap did no better than predicting no change. There were too few cases to judge dielectric constant κ. No formation energy or thermal conductivity was compared.", "properties": {"density": {"bar": "met", "least_change_taken_as_resolved": "10%"}, "Young's modulus": {"bar": "missed, with an error in a change of 20%, against a bar of 13% and 44% for predicting no change", "least_change_taken_as_resolved": "22%"}, "refractive index": {"bar": "missed, with an error in a change of 11%, against a bar of 3.5% and 22% for predicting no change", "least_change_taken_as_resolved": "13%"}, "mean bond length": {"bar": "missed, with an error in a change of 2.7% among films, against a bar of 2% and 22% for predicting no change", "least_change_taken_as_resolved": "4%"}, "mean coordination number": {"bar": "missed, with an error in a change of 13% (15% among films), against a bar of 10% and 69% for predicting no change", "least_change_taken_as_resolved": "17%"}}, "failed": {"Tauc gap, between like materials": "an error in a change of 29%, against a bar of 9% and 24% for predicting no change"}}, "atoms_in_the_cell": {"Ge": 22, "Sb": 30, "Se": 46}, "density_g_per_cm3": 5.166, "youngs_modulus_gpa": 24.805, "mean_coordination": 2.776, "mean_bond_length_angstrom": 2.574, "formation_energy_ev_per_atom": -0.119, "refractive_index": 3.648, "tauc_gap_ev": 0.887, "bulk_modulus_gpa": 18.502, "shear_modulus_gpa": 9.716, "hse06_gap_between_levels_at_gamma_ev": 1.116, "failures": ["It gave no response to a field. The electrons didn't reach self-consistency."], "structure_from_the_learned_potential": {"cubic_cell_side_angstrom": 14.119, "positions_angstrom": {"Ge": [[13.658, 0.876, 5.769], [0.568, 8.883, 5.962], [10.252, 4.037, 2.286], [11.126, 1.938, 3.304], [5.683, 7.466, 2.626], [8.116, 7.415, 8.368], [0.038, 3.081, 12.147], [3.467, 3.039, 13.607], [2.816, 1.994, 10.206], [10.167, 1.756, 12.673], [7.986, 6.754, 2.232], [8.984, 11.258, 4.862], [4.921, 1.205, 2.084], [7.247, 10.895, 8.608], [1.089, 11.197, 3.905], [14.067, 10.846, 9.822], [9.01, 3.822, 5.798], [3.323, 13.654, 5.246], [12.998, 12.547, 5.629], [1.847, 5.366, 6.714], [10.463, 0.373, 7.228], [5.212, 9.544, 8.412]], "Sb": [[1.456, 0.126, 8.795], [10.826, 4.931, 7.32], [4.289, 4.538, 4.548], [11.896, 6.162, 2.57], [7.407, 3.802, 9.812], [8.515, 13.904, 13.391], [3.735, 11.988, 11.196], [12.728, 5.692, 5.308], [9.975, 8.265, 3.133], [10.008, 7.878, 12.572], [5.6, 11.529, 5.053], [11.046, 11.833, 7.221], [6.105, 3.123, 13.085], [12.234, 11.315, 14.107], [5.725, 0.268, 12.538], [2.915, 4.745, 10.213], [4.172, 7.79, 13.264], [7.282, 11.26, 0.949], [12.04, 8.374, 6.144], [7.879, 6.28, 13.689], [5.076, 10.015, 2.381], [9.508, 12.569, 11.023], [9.853, 9.732, 0.658], [0.059, 6.635, 9.639], [8.731, 0.658, 9.284], [4.199, 13.256, 8.59], [12.382, 6.387, 13.407], [7.834, 4.313, 3.389], [0.151, 8.486, 12.724], [13.39, 0.693, 0.63]], "Se": [[7.511, 12.561, 6.887], [12.37, 1.803, 7.56], [13.74, 9.464, 0.987], [1.971, 7.67, 7.522], [5.085, 1.412, 9.625], [2.472, 1.171, 12.471], [2.054, 4.853, 12.748], [5.113, 1.032, 4.423], [11.027, 0.214, 1.702], [12.334, 0.683, 12.352], [6.993, 11.849, 10.73], [12.125, 7.979, 8.719], [1.127, 12.512, 11.255], [0.929, 11.44, 6.4], [5.319, 5.21, 10.958], [12.518, 5.042, 11.158], [1.699, 8.9, 3.828], [7.265, 9.512, 4.974], [2.967, 2.571, 1.764], [3.914, 10.31, 6.617], [2.261, 13.02, 3.058], [9.507, 1.312, 5.1], [10.039, 3.847, 13.981], [3.371, 9.914, 0.415], [1.705, 5.14, 4.389], [7.106, 3.371, 7.197], [6.636, 8.55, 13.109], [10.205, 2.57, 10.352], [8.083, 12.66, 3.018], [9.146, 6.761, 6.334], [12.882, 11.511, 3.461], [4.798, 13.364, 0.745], [12.577, 12.676, 9.182], [0.153, 4.458, 8.162], [1.799, 1.452, 6.302], [9.139, 9.504, 8.858], [8.903, 5.931, 10.038], [3.906, 4.32, 7.187], [13.723, 3.255, 0.465], [4.328, 6.14, 1.189], [13.42, 2.259, 3.851], [5.775, 7.282, 8.17], [3.728, 9.524, 10.28], [12.434, 10.101, 11.699], [5.154, 6.938, 4.871], [6.917, 2.231, 1.335]]}}, "structure_relaxed_by_dft": {"cubic_cell_side_angstrom": 14.187, "positions_angstrom": {"Ge": [[13.611, 0.911, 5.814], [0.476, 9.28, 6.079], [10.51, 4.264, 2.17], [11.38, 2.169, 3.186], [5.813, 7.616, 2.621], [8.12, 7.348, 8.458], [0.079, 3.073, 12.152], [3.698, 2.857, 13.671], [2.808, 1.977, 10.198], [10.423, 1.647, 13.066], [8.152, 7.016, 2.189], [9.306, 10.861, 4.582], [4.902, 0.936, 2.213], [7.163, 10.799, 9.052], [0.571, 11.172, 3.006], [13.913, 10.981, 9.708], [9.105, 3.818, 5.595], [2.951, 13.422, 5.177], [13.0, 12.613, 5.848], [1.802, 5.518, 6.62], [10.113, 0.744, 7.228], [5.153, 9.493, 8.614]], "Sb": [[1.179, 0.244, 8.926], [10.863, 4.993, 7.24], [4.328, 4.595, 4.509], [12.075, 6.49, 2.52], [7.376, 3.507, 9.335], [8.686, 13.889, 13.83], [3.638, 12.102, 11.115], [12.779, 5.926, 5.255], [10.137, 8.66, 2.793], [10.289, 7.857, 12.555], [5.914, 11.664, 5.443], [10.865, 12.202, 7.319], [6.391, 3.127, 13.445], [12.412, 11.525, 14.069], [6.435, 0.497, 12.22], [3.018, 4.687, 10.323], [4.35, 7.693, 13.298], [6.844, 11.648, 1.175], [12.069, 8.556, 6.261], [8.095, 6.375, 13.733], [4.824, 10.082, 2.536], [9.523, 12.332, 11.495], [9.973, 9.968, 0.273], [0.056, 6.642, 9.685], [8.443, 0.458, 10.083], [3.82, 13.298, 8.395], [12.639, 6.391, 13.376], [8.082, 4.558, 3.214], [0.275, 8.358, 12.315], [13.825, 0.771, 0.592]], "Se": [[7.194, 12.683, 7.578], [12.257, 1.876, 7.535], [0.19, 10.166, 0.842], [1.844, 7.842, 7.501], [4.937, 1.351, 9.291], [2.68, 1.066, 12.445], [2.397, 4.79, 12.864], [4.861, 0.828, 4.55], [11.446, 0.336, 1.701], [12.65, 0.828, 12.407], [6.991, 11.554, 11.294], [12.111, 7.904, 8.814], [1.047, 12.547, 11.257], [0.795, 11.611, 6.834], [5.535, 4.726, 10.924], [12.594, 4.925, 11.138], [1.618, 9.236, 3.981], [7.369, 9.53, 5.232], [3.036, 2.367, 1.717], [4.047, 10.287, 6.713], [1.554, 13.324, 3.078], [9.646, 1.473, 4.747], [10.318, 3.904, 13.974], [3.467, 9.817, 0.345], [1.78, 5.323, 4.276], [7.036, 3.292, 6.717], [6.788, 8.551, 13.143], [10.071, 2.358, 10.757], [8.182, 12.606, 3.205], [9.144, 6.84, 6.363], [12.546, 11.375, 3.852], [4.623, 13.147, 0.931], [12.276, 12.856, 9.415], [0.207, 4.398, 7.93], [1.739, 1.295, 6.354], [9.116, 9.459, 9.008], [8.885, 5.629, 9.921], [3.879, 4.501, 7.101], [13.977, 3.357, 0.445], [4.584, 6.126, 1.199], [13.588, 2.458, 3.992], [5.757, 7.231, 8.364], [3.568, 9.568, 10.402], [12.603, 10.115, 11.812], [5.305, 6.959, 4.852], [6.957, 1.93, 1.614]]}}, "run_times": ["melt and quench on a learned NEP in LAMMPS, and an anneal on PET-MAD-S 1.6, 6 runs (98 to 102 atoms): 1,109 to 1,160 s each on 4 vCPUs (AMD EPYC).", "r²SCAN+rVV10 relaxation in VASP, 6 runs (98 to 102 atoms): 692 to 1,825 s each on 16 vCPUs (AMD EPYC).", "r²SCAN response to a field in VASP, 3 runs (98 to 102 atoms): 1,607 to 6,262 s each on 16 vCPUs (AMD EPYC).", "r²SCAN+rVV10 force constants in VASP, 2 runs (98 to 102 atoms): 465 to 671 s each on 16 vCPUs (AMD EPYC).", "r²SCAN+rVV10 elastic constants in VASP, 6 runs (98 to 102 atoms): 629 to 1,152 s each on 16 vCPUs (AMD EPYC, Intel Xeon).", "HSE06 levels in VASP, 4 runs (98 to 102 atoms): 165 to 233 s each on 16 vCPUs (AMD EPYC).", "r²SCAN optical spectrum in VASP, 4 runs (98 to 102 atoms): 310 to 736 s each on 16 vCPUs (AMD EPYC, Intel Xeon).", "r²SCAN response to a field in VASP, with no result: 7,593 s on 16 vCPUs (AMD EPYC)."]}